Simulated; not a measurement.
{"formula": "Na2MoO4", "space_group": "Fd-3m", "property": "dielectric response", "method": {"name": "r²SCAN perturbation theory, at 0 K", "program": "dft", "known_error": "In our tests against measurements, in r²SCAN, electronic permittivities under 5, in transition metals' compounds, were typically 10% off (4 crystals), and static ones under 20 were 4% off (85, mostly measured at room temperature)."}, "notes": ["The indices and the reflectance, at normal incidence, hold well below the gap and above the vibrations, and the polarisability is by Clausius and Mossotti's relation.", "Tensors have x along a and y in the plane of a and b, and a Born tensor is that of the atom at its site's listed position, with a row for each direction of the field.", "The listed frequencies are harmonic, at Γ and transverse, with each degenerate set given once. Stability away from Γ wasn't calculated.", "The remaining notes are on the crystal's structure and ground state.", "In a wide-gap oxide of Ti, V, Nb, Ta, Mo or W, the gap in r²SCAN is typically 0 to 15% below the measured edge of absorption, by our tests."], "structure": {"origin_choice": 2, "cell": {"a": 9.067}, "sites": [["Na", "16c", 0, 0, 0], ["Mo", "8b", 0.375, 0.375, 0.375], ["O", "32e", 0.2621, 0.2621, 0.2621]], "relaxed_in": "r²SCAN", "starting_structure": "a measured one from the Crystallography Open Database"}, "values": {"static_permittivity": 5.94, "electronic_permittivity": 2.81, "ionic_permittivity": 3.13, "refractive_index": 1.68, "principal_refractive_indices": [1.675, 1.675, 1.675], "birefringence": 0.0, "reflectance_below_the_gap": 0.064, "electronic_polarisability_Å3_per_formula_unit": 8.36, "static_permittivity_tensor": [[5.94, 0, 0], [0, 5.94, 0], [0, 0, 5.94]], "electronic_permittivity_tensor": [[2.81, 0, 0], [0, 2.81, 0], [0, 0, 2.81]], "born_charges_e": [{"site": "Na", "mean": 1.25, "tensor": [[1.25, -0.24, -0.24], [-0.24, 1.25, -0.24], [-0.24, -0.24, 1.25]]}, {"site": "Mo", "mean": 3.37}, {"site": "O", "mean": -1.46, "tensor": [[-1.46, -0.59, -0.59], [-0.59, -1.46, -0.59], [-0.59, -0.59, -1.46]]}], "infrared_active_frequencies_cm-1": [180, 229, 312, 835], "permittivity_that_each_adds": [0.74, 1.4, 0.46, 0.53], "other_optical_frequencies_cm-1": [121, 127, 177, 206, 245, 287, 309, 378, 388, 816, 904, 910], "highest_polar_longitudinal_frequency_cm-1": 916}, "measured": ["The measured highest Raman-active phonon that isn't an LO mode is 888 cm⁻¹, at room temperature, by Raman spectroscopy (Ubaldini et al., Molecules, 2023).", "The measured refractive index is 1.714, for white light, by immersing grains in oils, on a powder (Swanson et al., NBS Monograph 25, Section 1, 1962).", "A measured frequency includes anharmonicity, which a harmonic one leaves out, and a mode that the measurement doesn't see can lie higher.", "An index that is measured with visible or near-infrared light lies above its long-wavelength limit, and the more so the nearer the light is to the gap.", "Measured: highest zone-centre phonon 888 cm⁻¹ (cubic spinel, powder, 300 K, Raman spectroscopy).", "Measured: refractive index 1.714.", "Measured: static permittivity 4.1 (α, ceramic, at 13.394 GHz, sintered at 660 °C).", "Measured: static permittivity 4.1 (ceramic, microwave, 13.394 GHz)."], "ground_state": {"method": "r²SCAN", "program": "dft", "energy_above_hull_meV_per_atom": 0, "magnetic_order": "none"}, "notes_on_the_results": {"notes": ["Of the 3.13 that the ions add to the mean permittivity, 1.40 comes from the vibration at 229 cm⁻¹ (kinetic energy 92% Na), 0.74 from that at 180 cm⁻¹ (79% Na and 17% Mo) and 0.53 from that at 835 cm⁻¹ (79% O and 21% Mo). The polar vibrations' mean frequency, weighted by what each adds and taken over inverse squares, is 238 cm⁻¹.", "The lowest optical vibration's kinetic energy is 69% Mo and 31% O, and the highest one's 100% O.", "The structure's symmetry forbids piezoelectricity."]}, "run_times": {"this_property": ["r²SCAN DFPT Γ-point phonons, permittivity and Born charges with their ground state (14 atoms, 4×4×4 k-mesh, further k-points of its own for the field's response): 13 s on 16 vCPUs (AMD EPYC)."]}}